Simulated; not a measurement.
{"formula": "Ag7Au5", "space_group": "C2/m", "property": "orbital make-up of the electronic states", "method": {"name": "r²SCAN, with Löwdin's projections of the states", "program": "our DFT code", "known_error": "In our tests on 61 crystals, our DFT code and VASP agreed within 0.05 eV on a centre and 1 point on a share nine times in ten, but another choice of orbitals often changes a share by 10 to 60% of itself, and typically moves a centre by 0.1 eV, or by 0.3 for an early metal's d and 0.7 for a metal's p."}, "notes": ["Our DFT code projects the states on free atoms' orbitals, made orthogonal by Löwdin's method, and our own script averages over energy, so counts and shares are approximate.", "A shell's centre is the mean energy of the middle 80% of its filled states, over all its element's atoms, and its marks are the means around their 10% and 90% points. Its count includes its share of the bonds, so a formally empty shell has one too.", "Energies are from the Fermi level, and states are counted down to −12 eV. A shell may have gaps between its marks, so its centre is a mean and needn't be a level. Weight in a distant band can pull a mark far out, and the centre too.", "Densities of states are of both spins, and are converged to about 5%, except beside narrow peaks and in dips. Those at the Fermi level are averaged over about 0.1 eV, so beside a steep edge they take in its tail.", "These states are calculated without spin–orbit coupling, which would split Au 5d."], "caution": "Some of these results are doubtful; see the notes after them.", "structure": {"cell": {"a": 8.96, "b": 4.846, "c": 10.143, "beta": 107.13}, "sites": [["Ag", "2a", 0, 0, 0], ["Ag", "4i", 0.0837, 0, 0.7503], ["Ag", "4i", 0.1659, 0, 0.4989], ["Ag", "4i", 0.4149, 0, 0.7504], ["Au", "2d", 0, 0.5, 0.5], ["Au", "4i", 0.2513, 0, 0.2533], ["Au", "4i", 0.3338, 0, 0.0028]], "relaxed_in": "r²SCAN", "starting_structure": "a calculated one from the Alexandria database"}, "values": {"filled_shells": {"Ag 4d": {"electrons_per_atom": 9.9, "centre_eV": -4.66, "lower_mark_eV": -6.1, "upper_mark_eV": -3.1}, "Au 5d": {"electrons_per_atom": 9.8, "centre_eV": -4.29, "lower_mark_eV": -6.1, "upper_mark_eV": -2.7}}, "states_at_the_fermi_level_per_eV_per_atom": 0.26, "mean_states_per_eV_per_atom_in_ranges_from_the_fermi_level": {"−1.5 to 0 eV": 0.24, "−0.3 to 0 eV": 0.25, "0 to 0.3 eV": 0.26, "0 to 1.5 eV": 0.26}, "shares_at_the_fermi_level_percent": {"Au 5d": 11, "Ag 4d": 10, "the rest": 79}, "states_at_the_fermi_level_per_eV_per_atom_of_its_element": {"Ag 4d": 0.042, "Au 5d": 0.069}}, "ground_state": {"method": "r²SCAN", "program": "our DFT code", "energy_above_hull_meV_per_atom": 35, "magnetic_order": "none"}, "notes_on_the_results": {"notes": ["Within 1.5 eV of the Fermi level the density of states, per eV and atom and averaged over about 0.1 eV, is highest (0.27) at +0.80 eV. Within 1.5 eV of the Fermi level it is lowest (0.22) at −1.40 eV.", "The rest of the states lies in shells that aren't named, such as most elements' outer s, or in no orbital, as between the atoms. At the Fermi level it is so large that the named shells are a poor description. Most metals' empty p shells aren't projected on, so their neighbours' counts and shares take in part of that weight.", "The remaining notes are on the crystal's structure and ground state.", "Another structure of this formula, one from Alexandria in space group Pmm2, lies 11 meV per atom below the crystal."]}, "run_times": {"this_property": ["Our DFT code, r²SCAN single point with density of states (12 atoms, 9×9×9 k-mesh, 16×16×16 k-mesh for the density of states): 2.0 min on 16 vCPUs (AMD EPYC)."]}}